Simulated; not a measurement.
{"formula": "CaAuZnGe2", "space_group": "I-4m2", "property": "electric field gradients and quadrupole couplings", "method": {"name": "r²SCAN", "program": "dft", "known_error": "These runs use's own PAW data, which differ from the ground state's."}, "notes": ["The gradients are for atoms at rest. Vzz is the tensor's principal value of largest size. A coupling is the size of eQVzz/h, for the isotope's tabulated quadrupole moment Q (Stone, IAEA, INDC(NDS)-0833, 2021).", "Spin–orbit coupling is left out, which can move the gradients at and beside Au. In our tests it moved some heavy elements' by next to nothing, and Bi's in Bi₂Se₃ by over half."], "caution": "Some of these results are doubtful; see the notes after them.", "structure": {"cell": {"a": 4.262, "c": 10.785}, "sites": [["Ca", "2a", 0, 0, 0], ["Au", "2c", 0, 0.5, 0.25], ["Zn", "2d", 0, 0.5, 0.75], ["Ge", "4e", 0, 0, 0.3868]], "relaxed_in": "r²SCAN", "starting_structure": "a calculated one from the Alexandria database"}, "values": {"sites": {"Ca": {"Vzz_1e21_V_per_m2": 0.29, "asymmetry": 0.0, "isotope": "43Ca", "quadrupole_coupling_size_MHz": 0.289, "highest_NQR_line_MHz": 0.062}, "Au": {"Vzz_1e21_V_per_m2": -9.53, "asymmetry": 0.0, "Vzz_axis": "along c", "isotope": "197Au", "quadrupole_coupling_size_MHz": 126, "highest_NQR_line_MHz": 63.0}, "Zn": {"Vzz_1e21_V_per_m2": -2.91, "asymmetry": 0.0, "isotope": "67Zn", "quadrupole_coupling_size_MHz": 8.58, "highest_NQR_line_MHz": 2.57}, "Ge": {"Vzz_1e21_V_per_m2": 3.74, "asymmetry": 0.89, "isotope": "73Ge", "quadrupole_coupling_size_MHz": 17.7, "highest_NQR_line_MHz": 2.75}}}, "ground_state": {"method": "r²SCAN", "program": "dft", "energy_above_hull_meV_per_atom": 47, "magnetic_order": "none"}, "notes_on_the_results": {"notes": ["By Löwdin's projections in the DFT code, Au's d orbitals hold 9.64 electrons, and dxy + dx²−y² − (dxz + dyz)/2 − dz² is +0.03, with z along the axis of Vzz. These counts move charge from anions to cations, so they compare only between sites with like neighbours, and to about 0.03 electron. A positive imbalance makes Vzz more positive, but uneven p orbitals, which aren't counted, often outweigh it.", "The gradient at Au is less sure than the known error says. Those of linear gold(I) were 11 to 38% too small, and those of square-planar gold(III) up to 1.9 mm/s off, most of all where the measured one is near zero.", "At Ca, Zn and Ge, a coarser mesh of k-points may change the gradient by up to a quarter, or by 0.04 × 10²¹ V/m² where it is small.", "Where the asymmetry is near 1, Vzz's sign and axis say little."]}, "run_times": {"this_property": ["r²SCAN single point with electric field gradients (5 atoms, 4,000 k-points): 41 s on 4 vCPUs (Intel Xeon).", "r²SCAN single point with electric field gradients on a coarser k-mesh as a check (5 atoms, 1,944 k-points): 33 s on 4 vCPUs (Intel Xeon).", "r²SCAN single point (5 atoms, 864 k-points): 19 s on 4 vCPUs (AMD EPYC).", "Together these used 6.2 vCPU-minutes."]}}